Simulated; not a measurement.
{"formula": "In4SnS8", "space_group": "R3m", "property": "Bader charges", "method": {"name": "r²SCAN, with Bader's analysis of the density", "program": "our DFT code", "known_error": "In our tests on over 100 crystals, our DFT code's and VASP's mean charges of an element differed by 0.01 e in the median, and by about 0.3 e at most, in perchlorates, where our DFT code's match a calculation with all the electrons."}, "notes": ["Sites are numbered by element in the order of the structure's list, and are given only where an element's atoms differ by 0.05 e or more.", "A Bader charge is not an oxidation state: in a salt it's usually smaller, and in an alloy it also counts how the atoms share the space.", "Our own script averages the atoms' charges, and gives any maximum of the density on a bond between two like atoms of a non-metal or metalloid to those atoms.", "The values leave out spin–orbit coupling."], "structure": {"cell": {"a": 7.594, "c": 18.581}, "sites": [["In", "3a", 0, 0, 0], ["In", "9b", 0.1541, 0.8459, 0.4657], ["Sn", "3a", 0, 0, 0.6203], ["S", "3a", 0, 0, 0.3831], ["S", "3a", 0, 0, 0.8668], ["S", "9b", 0.1543, 0.8457, 0.7147], ["S", "9b", 0.1715, 0.8285, 0.2159]], "relaxed_in": "r²SCAN", "starting_structure": "a calculated one from the Materials Project"}, "values": {"mean_charges_e": {"In": 1.43, "Sn": 1.69, "S": -0.93}, "charges_of_unlike_sites_e": {"S1": -0.91, "S2": -0.95, "S3": -0.95, "S4": -0.9}, "mean_basin_volumes_Å3": {"In": 16.3, "Sn": 14.8, "S": 28.7}}, "ground_state": {"method": "r²SCAN", "program": "our DFT code", "energy_above_hull_meV_per_atom": 19, "magnetic_order": "none"}, "notes_on_the_results": {"notes": ["The remaining notes are on the crystal's structure and ground state.", "At its size, the gap in r²SCAN is typically 20 to 40% too narrow, by our tests, and can be under half the real one."]}, "run_times": {"this_property": ["Our DFT code, r²SCAN single point with Bader charges (13 atoms, 5×5×5 k-mesh): 26 s on 4 vCPUs (AMD EPYC)."]}}